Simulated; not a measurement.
{"formula": "CrRuIr6", "space_group": "P4/mmm", "property": "Bader charges", "method": {"name": "r²SCAN, with Bader's analysis of the density", "program": "our DFT code", "known_error": "In our tests on over 100 crystals, our DFT code's and VASP's mean charges of an element differed by 0.01 e in the median, and by about 0.3 e at most, in perchlorates, where our DFT code's match a calculation with all the electrons."}, "notes": ["A Bader charge is not an oxidation state: in a salt it's usually smaller, and in an alloy it also counts how the atoms share the space.", "Our own script averages the atoms' charges, and gives any maximum of the density on a bond between two like atoms of a non-metal or metalloid to those atoms.", "Electrons between the atoms, as in an electride, count as an atom's unless the density has a maximum there.", "The values leave out spin–orbit coupling.", "The remaining notes are on the crystal's structure and ground state.", "r²SCAN puts the magnetic metals Cr, Fe and Co too low in energy beside many of their compounds, so one that has been made can seem unstable, most of all where that element is among its competing phases.", "r²SCAN can give a metal moments that are too large, or that the real one lacks, and can choose the wrong order."], "values": {"mean_charges_e": {"Cr": 1.14, "Ru": 0.4, "Ir": -0.26}, "mean_basin_volumes_Å3": {"Cr": 8.8, "Ru": 12.4, "Ir": 15.0}}, "structure": {"cell": {"a": 5.398, "c": 3.827}, "sites": [["Cr", "1a", 0, 0, 0], ["Ru", "1c", 0.5, 0.5, 0], ["Ir", "2f", 0, 0.5, 0], ["Ir", "4k", 0.2499, 0.2499, 0.5]], "relaxed_in": "r²SCAN", "starting_structure": "a calculated one from the Alexandria database"}, "ground_state": {"method": "r²SCAN", "program": "our DFT code", "energy_above_hull_meV_per_atom": 19, "magnetic_order": "antiferromagnetic"}, "run_times": {"this_property": ["Our DFT code, r²SCAN single point with Bader charges (16 atoms, 392 k-points, spin-polarised): 31 s on 16 vCPUs (AMD EPYC)."]}}